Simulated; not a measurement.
{"formula": "Sc3Pd12Bi", "space_group": "P4/mmm", "property": "plasma frequency and Fermi velocity", "method": {"name": "r²SCAN", "program": "The DFT code and BoltzTraP2 26.3.1", "known_error": "In our tests on 28 metals, its plasma frequencies missed the measured ones by 13% in the median and were mostly too high, most of all in the magnets Fe and FeSn, at 1.7 and 2.6 times the measured."}, "notes": ["BoltzTraP2 interpolated the bands from 540 irreducible k-points. The sums over the Fermi surface are at 300 K, without spin–orbit coupling. The plasma frequency is Drude's, unscreened. All electrons are taken to have one mean free path λ, which isn't calculated. Correlations that make electrons heavier are left out."], "structure": {"cell": {"a": 4.006, "c": 16.006}, "sites": [["Sc", "1a", 0, 0, 0], ["Sc", "2g", 0, 0, 0.2431], ["Pd", "1c", 0.5, 0.5, 0], ["Pd", "1d", 0.5, 0.5, 0.5], ["Pd", "2h", 0.5, 0.5, 0.2479], ["Pd", "4i", 0, 0.5, 0.1232], ["Pd", "4i", 0, 0.5, 0.3691], ["Bi", "1b", 0, 0, 0.5]], "relaxed_in": "r²SCAN", "starting_structure": "a calculated one from the Alexandria database"}, "values": {"plasma_frequency_eV": 3.08, "rms_fermi_velocity_1e5_m_per_s": 3.93, "resistivity_times_mean_free_path_1e-16_ohm_m2": 23.9, "lowest_plasma_frequency_eV": 2.54, "highest_plasma_frequency_eV": 3.32, "resistivity_times_mean_free_path_along_best_axis_1e-16_ohm_m2": 21.7, "resistivity_times_mean_free_path_along_worst_axis_1e-16_ohm_m2": 29.6}, "ground_state": {"method": "r²SCAN", "program": "dft", "energy_above_hull_meV_per_atom": 1, "magnetic_order": "none"}, "notes_on_the_results": {"notes": ["The plasma frequency is 3.32 eV in the ab plane and 2.54 along c, with a root mean square of 3.08. On their own k-mesh, these sums have 0.38 states per eV and atom at the Fermi level.", "The resistivity times λ is 21.7 × 10⁻¹⁶ Ω m² in the ab plane and 29.6 along c, with a harmonic mean of 23.9."]}, "run_times": {"this_property": ["r²SCAN single point with band energies, 7 runs (16 atoms, 196 k-points): from 11 s (bands at 40 k-points) to 51 s (bands at 320 k-points) on 16 vCPUs, summing to 3.8 min.", "BoltzTraP2, band interpolation and Boltzmann transport, 4 runs (16 atoms, 11 bands): from 5 s (40 irreducible k-points) to 7 s (540 irreducible k-points) on 4 vCPUs (AMD EPYC), summing to 24 s.", "Together these used 63 vCPU-minutes."]}}